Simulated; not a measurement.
{"formula": "BiCu6O8Br", "space_group": "Fm-3m", "property": "magnetic ground state among collinear orders", "method": {"name": "r²SCAN+U (U = 3 eV on Cu)", "program": "dft", "known_error": "It can choose the wrong order, or give one to a crystal that really has none, and on three antiferromagnets of divalent Cu in our tests, r²SCAN with a U made the strongest coupling 1.3 to 1.9 times the measured one. Its competing phases and elements may have used any of our builds. Put on one zero, their energies agreed within 0.13 meV per atom in nine of ten, but about one magnetic run in fifty ended in another state."}, "notes": ["The moments are spins alone, and a site's is that within a sphere whose radius is about 0.4 of its atom's shortest bond.", "The values with spin–orbit coupling rest on a further run, with no atom moved and the spins started along c. All the others leave it out.", "In our tests on ten oxides and oxychlorides of divalent Cu, the gap in r²SCAN with a U missed measured ones by 0.4 eV on average, and was from 1.0 too narrow to 0.4 too wide.", "Where Cu is beyond divalent, the gap and the moments can be false: r²SCAN with a U gave both to LaCuO₃, whose films are paramagnetic metals (Wang et al., arXiv:2504.07369, 2025)."], "caution": "Some of these results are doubtful; see the notes after them.", "structure": {"cell": {"a": 9.256}, "sites": [["Bi", "4a", 0, 0, 0], ["Cu", "24d", 0, 0.25, 0.25], ["Br", "4b", 0.5, 0.5, 0.5], ["O", "32f", 0.1408, 0.1408, 0.1408]], "relaxed_in": "r²SCAN+U (U = 3 eV on Cu)", "starting_structure": "a calculated one, made by putting other elements into a structure from the Materials Project or the Crystallography Open Database and relaxing it with the learned potential PET-OMat"}, "values": {"magnetic_order": "antiferromagnetic", "kind_of_order_is_decided_in_this_method": true, "net_moment_μB_per_formula_unit": 0.0, "site_moments_μB": {"Cu": [0.65, -0.65], "O": [0.07, -0.07]}, "with_spin_orbit": {"sizes_of_spin_moments_μB": {"Cu": 0.65}}, "without_it_on_the_same_k_points": {"sizes_of_spin_moments_μB": {"Cu": 0.65}}, "list_of_orders": [{"order": "spins opposed in half of the Cu–Cu pairs at 3.28 Å, all of the bridged Cu–Cu pairs at 4.63 Å and none at 6.55 Å", "energy_meV_per_magnetic_atom": -32}, {"order": "the ground state's order (spins opposed in 2/3 of the Cu–Cu pairs at 3.28 Å, 2/3 of the bridged Cu–Cu pairs at 4.63 Å and 2/3 at 6.55 Å)", "energy_meV_per_magnetic_atom": -31}, {"order": "spins opposed in 2/3 of the Cu–Cu pairs at 3.28 Å, 1/3 of the bridged Cu–Cu pairs at 4.63 Å and none at 6.55 Å", "energy_meV_per_magnetic_atom": -27}, {"order": "parallel spins", "energy_meV_per_magnetic_atom": 0}]}, "ground_state": {"method": "r²SCAN+U", "program": "dft", "energy_above_hull_meV_per_atom": 0}, "notes_on_the_results": {"notes": ["By their coarse meshes of k-points, the list's energies can be several meV off.", "Spins are opposed in 2/3 of the Cu–Cu pairs at 3.27 Å and in 4/9 at 4.63 Å. The pairs that Br bridges at over 140° are Cu–Br–Cu at 6.55 Å (180°), 2/3 opposed.", "This is the lowest state found from 11 collinear starts. The list's distances and energies, per Cu, are from rougher runs with fewer k-points, on the structure relaxed from parallel spins. With the two compared states relaxed and with the full k-points, this state lies 35 meV per Cu below parallel spins. The order that is lowest in the list ends 1.9 meV per Cu above this one. The list leaves out further states, from −27 up. In the list, the states at −32 and 0 are metals.", "In its magnetic order, a distortion shifts atoms by up to 0.05 Å, which is averaged out in the structure that is given.", "The electrons with a U may settle in several states, and this is the lowest that a search found in this cell.", "The ground state's band edges weren't searched for again with spin–orbit coupling, so its gap with that may be too wide."]}}